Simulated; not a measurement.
{"formula": "C8H10Br2N6Zn", "space_group": "P-1", "property": "Bader charges", "method": {"name": "r²SCAN+rVV10, with Bader's analysis of the density", "program": "our DFT code", "known_error": "In our tests on over 100 crystals, our DFT code's and VASP's mean charges of an element differed by 0.01 e in the median, and by about 0.3 e at most, in perchlorates, where our DFT code's match a calculation with all the electrons."}, "notes": ["Sites are numbered by element in the order of the structure's list, and are given only where an element's atoms differ by 0.05 e or more.", "A Bader charge is not an oxidation state: in a salt it's usually smaller, and in an alloy it also counts how the atoms share the space.", "Our own script averages the atoms' charges, and gives any maximum of the density on a bond between two like atoms of a non-metal or metalloid to those atoms.", "The remaining notes are on the crystal's structure and ground state.", "In a crystal of molecules, the gap in r²SCAN+rVV10 was typically 35 to 45% narrower than by G₀W₀ in our tests."], "structure": {"cell": {"a": 6.566, "b": 7.246, "c": 15.152, "alpha": 79.89, "beta": 83.37, "gamma": 62.41}, "sites": [["Zn", "2i", 0.2322, 0.4236, 0.2552], ["C", "2i", 0.0049, 0.7325, 0.5901], ["C", "2i", 0.0347, 0.7479, 0.9814], ["C", "2i", 0.0968, 0.5844, 0.8532], ["C", "2i", 0.1634, 0.3709, 0.6256], ["C", "2i", 0.1899, 0.6177, 0.922], ["C", "2i", 0.2663, 0.5283, 0.4909], ["C", "2i", 0.2709, 0.2023, 0.0957], ["C", "2i", 0.2994, 0.3448, 0.5481], ["N", "2i", 0.0125, 0.5615, 0.6467], ["N", "2i", 0.1326, 0.0756, 0.3895], ["N", "2i", 0.1263, 0.7184, 0.5113], ["N", "2i", 0.131, 0.329, 0.1566], ["N", "2i", 0.1913, 0.1631, 0.0266], ["N", "2i", 0.4979, 0.1152, 0.103], ["H", "2i", 0.1252, -0.0503, 0.4305], ["H", "2i", 0.0938, 0.7814, 0.0381], ["H", "2i", 0.2072, 0.0545, 0.3277], ["H", "2i", 0.1669, 0.2373, 0.6721], ["H", "2i", 0.2057, 0.4853, 0.8037], ["H", "2i", 0.374, 0.5455, 0.9286], ["H", "2i", 0.3567, 0.5213, 0.4258], ["H", "2i", 0.4182, 0.1904, 0.5314], ["H", "2i", 0.3964, 0.9848, 0.9412], ["H", "2i", 0.4357, 0.8763, 0.8415], ["Br", "2i", 0.2088, 0.7627, 0.2093], ["Br", "2i", 0.4007, 0.8117, 0.6892]], "relaxed_in": "r²SCAN+rVV10", "starting_structure": "a measured one from the Crystallography Open Database"}, "values": {"mean_charges_e": {"Zn": 1.1, "C": 0.69, "N": -1.32, "H": 0.26, "Br": -0.63}, "charges_of_unlike_sites_e": {"C1": 1.68, "C2": 0.57, "C3": 0.52, "C4": 0.5, "C5": 0.01, "C6": 0.58, "C7": 1.67, "C8": 0.0, "N1": -1.35, "N2": -1.31, "N3": -1.3, "N4": -1.35, "N5": -1.29, "N6": -1.33, "H1": 0.52, "H2": 0.11, "H3": 0.45, "H4": 0.13, "H5": 0.11, "H6": 0.09, "H7": 0.09, "H8": 0.1, "H9": 0.51, "H10": 0.46}, "mean_basin_volumes_Å3": {"Zn": 12.1, "C": 8.8, "N": 15.3, "H": 5.2, "Br": 41.3}}, "ground_state": {"method": "r²SCAN+rVV10", "program": "our DFT code", "energy_above_hull_meV_per_atom": 152, "magnetic_order": "none"}, "notes_on_the_results": {"notes": ["The remaining notes are on the crystal's structure and ground state.", "Its volume ends 6% smaller than in the measured structure from which it began. The calculation leaves out thermal and zero-point expansion."]}, "run_times": {"this_property": ["Our DFT code, r²SCAN+rVV10 single point with Bader charges (54 atoms, 72 k-points): 65 s on 16 vCPUs (Intel Xeon)."]}}